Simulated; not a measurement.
{"material": "amorphous SiO₂/largely crystalline HfO₂ with an oxide layer of 75% Sc and 25% In", "family": "dipole layers between amorphous silica and largely crystalline hafnia", "design": {"dopant": "Sc", "codopant": "In", "share": 25}, "added_cations_1e14_per_cm2": {"In": 1.81, "Sc": 5.44}, "method": "Learned potentials made this structure. NEP89 quenched the two films, and PET-MAD relaxed them, and then, with every mass set to 25 u, melted the middle of the stack at 5000 K, held it at 3200 K for 4.5 ps, cooled it to 1400 K in 9 ps and then to 100 K, and relaxed it. r²SCAN at 500 eV (PAW, Γ point, dipole correction) then relaxed it for up to 12 steps, towards 0.12 eV/Å. Atoms tagged 0 stayed where the potentials put them, and those tagged 2 moved as one body. The undoped stacks' and crystalline oxides' values were calculated beforehand in the DFT code, with the same PAW files. A threshold shift is the vacuum step of a blank, which is the same stack with a layer of HfO₂, less this stack's.", "check_against_measurements": "This method missed its check: for six elements, differences between mean shifts were 0.32 V off, where 0.25 was allowed and predicting no change gives 0.44. That supports a large change's direction, and not its size. The other quantities are unchecked. No measured shift was compared for In. Measured with Sc alone, in other stacks: −0.05 V for a whole film of its oxide, with fixed charge taken out (Adachi et al., ECS Transactions 11(4), 157, 2007).", "limits": "There is no silicon channel, gate metal or fixed charge, and the layer was put at the interface by hand. The potentials have no explicit long-range electrostatics. PET-MAD's energies favour large dipoles more than r²SCAN's do, so it probably exaggerates differences between layers. The slab's free faces can set its gap. The melt's height is fixed by an assumed volume for each oxide, which the added thickness mostly repeats.", "note": "This is one small glass. Its step scatters from glass to glass by 0.6 to 1.2 V, depending on the layer, so only the mean of many is a prediction. A state's shares are as the DFT code divides it among the atoms, and another division would give other shares.", "zero_of_the_shifts": "The blank only adds HfO₂ to HfO₂, which should shift nothing, yet its vacuum step lies 0.26 ± 0.05 V from that of the stack with no layer, for an unknown cause. So the zero of these shifts is unsure by about that much, and those from the blank were mostly more negative than the measured ones. This layer's mean shift is negative from the blank and positive from the stack with no layer, so the calculation doesn't show which way it moves a threshold.", "threshold_shift_of_all_cells_V": {"mean": -0.006, "standard_error": 0.071, "cells": 124, "mean_from_the_stack_with_no_layer": 0.261}, "r2SCAN": {"vacuum_step_hafnia_less_silica_eV": -2.105, "slab_gap_eV": 3.786, "highest_filled_state_shares": {"O": 0.95, "Si": 0.03, "Hf": 0.0, "Sc": 0.02, "In": 0.0}, "lowest_empty_state_shares": {"O": 0.52, "Si": 0.03, "Hf": 0.05, "Sc": 0.04, "In": 0.36}, "threshold_shift_V": 0.182, "largest_force_left_eV_per_angstrom": 0.08, "dopants": {"In": {"effective_coordination_number": 5.19, "oxygen_bond_angstrom": 2.15, "share_of_its_oxygens_on_Si": 0.33, "share_of_its_oxygens_on_Hf": 0.67}, "Sc": {"effective_coordination_number": 4.59, "oxygen_bond_angstrom": 2.047, "share_of_its_oxygens_on_Si": 0.19, "share_of_its_oxygens_on_Hf": 0.71}}, "Si_O_Si_bridges": 45, "oxygens_on_one_Si": 7, "O_O_bonds": 0}, "structure_from_the_learned_potentials": {"cell_angstrom": [10.5, 10.5, 29.0], "elements": "O O O O O Si O Si O O O O Si O Si O Si O Si O O O O Si O Si Si Si O Si O O O Si O Si Si O Si Si O O Si O O Si O Si O O O O O O O Si Si O O O O Si O O O O O O Si O O Si O O O O Hf O Hf Hf Hf Hf O O O O O O O Hf O O O O O O Hf O Hf Hf O O O O O O Hf O O O O Hf O Hf O O O Hf O Hf O O O O Hf O O O O O Hf Hf Hf O O Hf Hf O O Hf O Hf Hf Hf Sc Sc O In Sc O O Sc O O O O O Sc O O In Sc O O", "tags": "11101000101010011001111111101001000111111101001000110011101000000100001011211122222121222121112122121111212211212121222222112212221211111211211211111111111111111111", "positions_angstrom": [[3.873, 1.974, 10.291], [2.485, 7.812, 10.056], [5.603, 5.966, 11.568], [7.817, 4.798, 8.1], [10.454, 4.443, 12.338], [1.522, 1.25, 6.349], [5.402, 3.393, 7.843], [4.64, 0.647, 6.48], [6.055, 10.351, 13.186], [2.52, 8.545, 5.529], [4.017, 4.788, 9.834], [1.077, 5.396, 6.83], [4.317, 0.59, 9.552], [9.558, 6.74, 8.061], [8.636, 4.002, 6.944], [9.566, 0.909, 9.417], [2.033, 7.402, 11.555], [3.071, 0.876, 6.235], [10.462, 2.067, 8.702], [2.389, 8.58, 12.644], [0.465, 7.042, 11.552], [7.396, 6.734, 9.686], [3.728, 1.391, 12.948], [9.794, 5.954, 12.011], [9.311, 2.314, 11.607], [10.282, 0.297, 13.516], [2.124, 8.891, 14.22], [1.106, 8.886, 6.246], [8.102, 6.305, 12.265], [4.436, 5.568, 5.848], [0.708, 10.421, 5.786], [0.484, 3.08, 9.839], [4.964, 9.688, 5.846], [10.241, 6.297, 6.642], [1.336, 2.779, 5.743], [6.392, 9.933, 11.677], [4.193, 5.213, 11.378], [7.721, 0.24, 11.162], [3.372, 2.424, 11.805], [9.203, 0.751, 10.975], [2.959, 6.112, 11.908], [9.442, 5.394, 10.35], [2.011, 4.146, 6.376], [10.309, 10.481, 11.894], [1.316, 8.785, 7.873], [4.153, 4.334, 8.328], [3.156, 9.885, 15.037], [5.995, 3.208, 6.319], [0.04, 7.7, 5.864], [4.352, 5.691, 7.469], [0.696, 9.769, 14.345], [8.672, 0.269, 13.867], [7.597, 3.036, 6.213], [9.241, 5.176, 5.974], [2.956, 10.245, 9.366], [0.326, 3.178, 11.437], [6.932, 6.827, 11.226], [9.753, 3.099, 7.685], [6.653, 8.354, 11.63], [5.626, 4.54, 5.454], [3.855, 8.33, 7.768], [4.02, 8.399, 6.138], [4.667, 7.1, 5.402], [5.421, 1.825, 5.714], [1.115, 1.322, 7.894], [5.287, 10.298, 10.562], [2.792, 3.655, 7.729], [5.012, 0.698, 8.064], [2.661, 8.774, 8.79], [3.067, 4.83, 5.334], [1.766, 2.639, 11.882], [8.626, 5.834, 9.03], [1.825, 8.758, 17.772], [3.91, 5.378, 17.89], [2.309, 1.954, 23.665], [5.037, 2.953, 16.794], [3.892, 9.526, 19.58], [9.398, 6.56, 16.281], [7.559, 8.352, 23.238], [2.307, 5.766, 22.143], [0.558, 8.353, 23.24], [0.559, 3.101, 23.24], [7.559, 6.879, 21.85], [6.44, 5.68, 15.68], [0.558, 9.603, 21.656], [10.44, 3.238, 17.728], [0.559, 1.63, 21.85], [5.81, 7.207, 23.664], [0.559, 4.353, 21.657], [6.903, 3.827, 16.105], [9.306, 9.646, 23.611], [8.769, 3.878, 15.134], [2.286, 8.161, 20.094], [7.471, 5.089, 17.915], [9.308, 1.954, 23.664], [5.819, 10.438, 19.801], [4.059, 8.352, 23.241], [7.558, 1.629, 21.85], [5.821, 1.305, 18.004], [5.808, 5.765, 22.142], [5.777, 5.461, 19.928], [9.354, 0.231, 19.991], [7.23, 7.705, 18.552], [4.139, 3.817, 12.177], [2.308, 7.205, 23.666], [0.589, 0.418, 17.996], [5.808, 0.516, 22.14], [9.308, 7.205, 23.665], [9.249, 5.436, 19.94], [7.5, 2.578, 17.824], [4.056, 4.351, 21.659], [0.725, 9.522, 19.511], [7.558, 9.602, 21.654], [2.504, 6.914, 18.54], [4.056, 9.602, 21.657], [1.95, 7.551, 15.071], [2.306, 9.647, 23.614], [2.308, 0.516, 22.141], [0.559, 6.88, 21.851], [9.308, 0.517, 22.139], [5.808, 1.956, 23.665], [5.808, 4.397, 23.616], [4.399, 7.889, 18.501], [0.713, 5.94, 18.175], [7.558, 3.101, 23.24], [4.059, 1.629, 21.851], [2.374, 5.465, 20.076], [4.058, 6.878, 21.854], [7.556, 4.352, 21.657], [2.305, 4.396, 23.617], [9.377, 1.537, 18.263], [9.309, 5.766, 22.141], [7.801, 9.314, 19.539], [9.6, 8.306, 19.253], [3.932, 0.338, 17.931], [2.308, 0.048, 16.8], [4.078, 4.17, 19.604], [9.308, 4.395, 23.614], [2.331, 0.257, 20.077], [7.818, 10.331, 15.72], [5.809, 9.647, 23.613], [0.512, 4.276, 19.382], [7.517, 3.948, 19.561], [4.059, 3.101, 23.241], [5.818, 6.434, 17.977], [3.006, 3.574, 16.792], [2.465, 3.289, 18.755], [8.427, 2.491, 13.61], [9.075, 6.611, 18.225], [7.725, 8.472, 15.349], [6.529, 2.572, 14.414], [8.114, 6.656, 14.76], [0.087, 1.877, 13.819], [5.978, 0.469, 16.101], [7.713, 0.025, 17.932], [9.254, 2.92, 19.824], [1.616, 4.478, 15.637], [5.006, 1.001, 14.308], [2.141, 1.888, 16.125], [5.623, 2.812, 19.539], [0.224, 2.871, 15.673], [0.6, 6.167, 15.297], [9.259, 1.229, 16.218], [9.917, 6.36, 13.716]]}, "structure_after_r2SCAN": {"cell_angstrom": [10.5, 10.5, 29.0], "elements": "O O O O O Si O Si O O O O Si O Si O Si O Si O O O O Si O Si Si Si O Si O O O Si O Si Si O Si Si O O Si O O Si O Si O O O O O O O Si Si O O O O Si O O O O O O Si O O Si O O O O Hf O Hf Hf Hf Hf O O O O O O O Hf O O O O O O Hf O Hf Hf O O O O O O Hf O O O O Hf O Hf O O O Hf O Hf O O O O Hf O O O O O Hf Hf Hf O O Hf Hf O O Hf O Hf Hf Hf Sc Sc O In Sc O O Sc O O O O O Sc O O In Sc O O", "tags": "11101000101010011001111111101001000111111101001000110011101000000100001011211122222121222121112122121111212211212121222222112212221211111211211211111111111111111111", "positions_angstrom": [[4.047, 1.844, 10.404], [2.5, 7.71, 9.978], [5.68, 5.781, 11.628], [7.817, 4.798, 8.1], [10.488, 4.247, 12.273], [1.522, 1.25, 6.349], [5.402, 3.393, 7.843], [4.64, 0.647, 6.48], [6.201, 10.313, 13.075], [2.52, 8.545, 5.529], [4.096, 4.67, 9.86], [1.077, 5.396, 6.83], [4.395, 0.498, 9.567], [9.558, 6.74, 8.061], [8.636, 4.002, 6.944], [9.581, 0.855, 9.333], [2.091, 7.246, 11.463], [3.071, 0.876, 6.235], [10.462, 2.067, 8.702], [2.539, 8.396, 12.536], [0.525, 6.892, 11.515], [7.419, 6.699, 9.744], [3.812, 1.287, 13.078], [9.863, 5.781, 11.952], [9.429, 2.06, 11.586], [10.463, -0.041, 13.367], [2.264, 8.556, 14.122], [1.106, 8.886, 6.246], [8.18, 6.144, 12.285], [4.436, 5.568, 5.848], [0.708, 10.421, 5.786], [0.529, 3.023, 9.845], [4.964, 9.688, 5.846], [10.241, 6.297, 6.642], [1.336, 2.779, 5.743], [6.486, 9.768, 11.604], [4.257, 5.064, 11.406], [7.873, -0.062, 11.061], [3.483, 2.276, 11.888], [9.323, 0.524, 10.877], [2.99, 5.951, 11.844], [9.463, 5.316, 10.31], [2.011, 4.146, 6.376], [10.471, 10.232, 11.729], [1.316, 8.785, 7.873], [4.153, 4.334, 8.328], [3.326, 9.468, 14.973], [5.995, 3.208, 6.319], [0.04, 7.7, 5.864], [4.352, 5.691, 7.469], [0.839, 9.418, 14.214], [8.853, -0.086, 13.737], [7.597, 3.036, 6.213], [9.241, 5.176, 5.974], [2.988, 10.209, 9.425], [0.421, 2.972, 11.437], [6.976, 6.686, 11.294], [9.753, 3.099, 7.685], [6.638, 8.181, 11.737], [5.626, 4.54, 5.454], [3.855, 8.33, 7.768], [4.02, 8.399, 6.138], [4.667, 7.1, 5.402], [5.421, 1.825, 5.714], [1.115, 1.322, 7.894], [5.408, 10.115, 10.461], [2.792, 3.655, 7.729], [5.012, 0.698, 8.064], [2.661, 8.774, 8.79], [3.067, 4.83, 5.334], [1.871, 2.46, 11.851], [8.626, 5.834, 9.03], [2.257, 8.249, 17.726], [4.236, 4.831, 17.79], [2.665, 1.312, 23.561], [5.332, 2.466, 16.775], [4.232, 8.936, 19.468], [9.674, 6.084, 16.212], [7.915, 7.71, 23.134], [2.663, 5.123, 22.039], [0.915, 7.711, 23.137], [0.915, 2.459, 23.136], [7.915, 6.236, 21.746], [6.668, 5.262, 15.78], [0.914, 8.961, 21.552], [10.785, 2.689, 17.636], [0.915, 0.988, 21.746], [6.166, 6.564, 23.56], [0.915, 3.711, 21.554], [7.192, 3.382, 16.113], [9.663, 9.004, 23.507], [9.017, 3.448, 15.114], [2.621, 7.563, 20.021], [7.838, 4.547, 17.861], [9.664, 1.312, 23.56], [6.172, 9.844, 19.718], [4.415, 7.709, 23.137], [7.914, 0.987, 21.746], [6.157, 0.76, 17.943], [6.164, 5.123, 22.038], [6.12, 4.859, 19.831], [9.703, -0.354, 19.89], [7.572, 7.146, 18.481], [4.199, 3.698, 12.249], [2.664, 6.563, 23.562], [0.911, -0.14, 17.902], [6.164, -0.126, 22.036], [9.664, 6.562, 23.562], [9.603, 4.842, 19.856], [7.836, 2.049, 17.737], [4.412, 3.709, 21.555], [1.066, 8.938, 19.414], [7.914, 8.96, 21.55], [2.844, 6.342, 18.463], [4.413, 8.959, 21.553], [2.087, 7.175, 14.902], [2.662, 9.004, 23.51], [2.664, -0.126, 22.037], [0.915, 6.237, 21.747], [9.665, -0.125, 22.035], [6.164, 1.314, 23.561], [6.164, 3.755, 23.512], [4.747, 7.31, 18.414], [1.06, 5.379, 18.093], [7.914, 2.459, 23.137], [4.415, 0.987, 21.747], [2.74, 4.872, 19.978], [4.414, 6.236, 21.75], [7.912, 3.71, 21.553], [2.662, 3.754, 23.513], [9.712, 0.98, 18.166], [9.665, 5.124, 22.037], [8.141, 8.76, 19.426], [9.945, 7.746, 19.133], [4.305, -0.205, 17.856], [2.637, -0.409, 16.774], [4.446, 3.585, 19.491], [9.664, 3.753, 23.51], [2.674, -0.331, 19.97], [8.11, 9.901, 15.605], [6.165, 9.005, 23.51], [0.879, 3.7, 19.281], [7.882, 3.371, 19.477], [4.415, 2.459, 23.138], [6.156, 5.905, 17.842], [3.306, 3.144, 16.678], [2.807, 2.737, 18.642], [8.585, 2.128, 13.561], [9.415, 6.048, 18.154], [7.978, 8.046, 15.287], [6.698, 2.323, 14.349], [8.319, 6.238, 14.736], [0.28, 1.524, 13.707], [6.3, 0.083, 15.986], [8.029, -0.502, 17.829], [9.61, 2.325, 19.737], [1.878, 4.036, 15.522], [5.2, 0.828, 14.332], [2.496, 1.424, 16.05], [5.984, 2.22, 19.478], [0.537, 2.392, 15.578], [0.821, 5.719, 15.145], [9.6, 0.732, 16.119], [10.061, 6.102, 13.661]]}, "run_times": ["melt and quench of 2 cells with the learned potential PET-MAD, 64 runs (164 atoms): 2,433 to 5,319 s each on 4 vCPUs (AMD EPYC, Intel Xeon).", "r²SCAN relaxation, 126 runs (164 atoms): 102 to 1,076 s each on 16 vCPUs (AMD EPYC, Intel Xeon).", "HSE06 single point, 4 runs (164 atoms): 652 to 1,494 s each on 16 vCPUs (AMD EPYC, Intel Xeon)."]}